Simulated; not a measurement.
{"formula": "Sc3In", "space_group": "P6_3/mmc", "property": "magnetic moments under pressure", "method": {"name": "r²SCAN, from cells of slightly less and more volume with the shape and atoms relaxed, at 0 K", "program": "dft", "known_error": "In our tests of r²SCAN on three strongly magnetic metals, the net moment's fall with pressure was within 12% of the measured one in two of them, but three times too small in YFe₂, and in 29 crystals whose d ln m/d ln V was 1 or more, another meta-GGA found no magnetic order in half, and typically differed by a factor of two in the rest."}, "notes": ["The remaining notes are on the crystal's structure and ground state.", "r²SCAN can give a metal moments that are too large, or that the real one lacks, and can choose the wrong order."], "structure": {"cell": {"a": 6.402, "c": 5.215}, "sites": [["Sc", "6h", 0.8307, 0.6614, 0.25], ["In", "2c", "1/3", "2/3", 0.25]], "relaxed_in": "r²SCAN", "starting_structure": "a measured one from the Crystallography Open Database"}, "values": {"log_moment_slope_with_log_volume": 0.2, "hydrostatic_bulk_modulus_GPa": 67.4}, "ground_state": {"method": "r²SCAN", "program": "dft", "energy_above_hull_meV_per_atom": 0, "magnetic_order": "ferromagnetic"}, "notes_on_the_results": {"notes": ["With 2% less and more volume (steps of 0.02 in ln V), and the shape and atoms relaxed, in the same magnetic order, the pressure changes by +1.40 and −1.30 GPa, which is a bulk modulus of 67.4 GPa. Each 1% of volume changes a by 0.34% and c by 0.32%.", "The integral of the spin density's size, which is 0.54 μB per atom, changes by −0.39% when squeezed and by +0.40% when stretched, so d ln m/d ln V is 0.20. The net moment changes by −0.002 and +0.002 μB per formula unit."]}, "run_times": {"this_property": ["r²SCAN relaxation in a fixed cell, 5 runs (8 atoms, 640 k-points, spin-polarised): from 9 s (1 step) to 20 s (2 steps) on 16 vCPUs (AMD EPYC), summing to 68 s."]}}